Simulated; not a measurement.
{"formula": "Pd3AuSn2", "space_group": "P-3m1", "property": "orbital make-up of the electronic states", "method": {"name": "r²SCAN, with Löwdin's projections of the states", "program": "our DFT code", "known_error": "In our tests on 61 crystals, our DFT code and VASP agreed within 0.05 eV on a centre and 1 point on a share nine times in ten, but another choice of orbitals often changes a share by 10 to 60% of itself, and typically moves a centre by 0.1 eV, or by 0.3 for an early metal's d and 0.7 for a metal's p."}, "notes": ["Our DFT code projects the states on free atoms' orbitals, made orthogonal by Löwdin's method, and our own script averages over energy, so counts and shares are approximate.", "A shell's centre is the mean energy of the middle 80% of its filled states, over all its element's atoms, and its marks are the means around their 10% and 90% points. Its count includes its share of the bonds, so a formally empty shell has one too.", "Energies are from the Fermi level, and states are counted down to −12 eV, or −17 for Sn 5s and Sn 5p. A shell may have gaps between its marks, so its centre is a mean and needn't be a level. Weight in a distant band can pull a mark far out, and the centre too.", "Densities of states are of both spins, and are converged to about 5%, except beside narrow peaks and in dips. Those at the Fermi level are averaged over about 0.1 eV, so beside a steep edge they take in its tail.", "The rest of the states lies in shells that aren't named, such as most elements' outer s, or in no orbital, as between the atoms. Most metals' empty p shells aren't projected on, so their neighbours' counts and shares take in part of that weight.", "These states are calculated without spin–orbit coupling, which would split Au 5d and Sn 5p."], "structure": {"cell": {"a": 4.575, "c": 5.736}, "sites": [["Pd", "1a", 0, 0, 0], ["Pd", "2d", "1/3", "2/3", 0.2827], ["Au", "1b", 0, 0, 0.5], ["Sn", "2d", "1/3", "2/3", 0.7873]], "relaxed_in": "r²SCAN", "starting_structure": "a calculated one from the Materials Project"}, "values": {"filled_shells": {"Pd 4d": {"electrons_per_atom": 9.4, "centre_eV": -3.24, "lower_mark_eV": -5.3, "upper_mark_eV": -1.7}, "Au 5d": {"electrons_per_atom": 9.7, "centre_eV": -4.62, "lower_mark_eV": -5.8, "upper_mark_eV": -2.6}, "Sn 5s": {"electrons_per_atom": 1.4, "centre_eV": -8.0, "lower_mark_eV": -9.9, "upper_mark_eV": -1.7}, "Sn 5p": {"electrons_per_atom": 2.6, "centre_eV": -3.99, "lower_mark_eV": -6.7, "upper_mark_eV": -0.6}}, "states_at_the_fermi_level_per_eV_per_atom": 0.38, "mean_states_per_eV_per_atom_in_ranges_from_the_fermi_level": {"−1.5 to 0 eV": 0.46, "−0.3 to 0 eV": 0.43, "0 to 0.3 eV": 0.27, "0 to 1.5 eV": 0.29}, "shares_at_the_fermi_level_percent": {"Pd 4d": 34, "Sn 5p": 30, "Sn 5s": 18, "Au 5d": 4, "the rest": 14}, "states_at_the_fermi_level_per_eV_per_atom_of_its_element": {"Pd 4d": 0.26, "Au 5d": 0.093, "Sn 5s": 0.21, "Sn 5p": 0.34}}, "ground_state": {"method": "r²SCAN", "program": "our DFT code", "energy_above_hull_meV_per_atom": 46, "magnetic_order": "none"}, "notes_on_the_results": {"notes": ["Within 1.5 eV of the Fermi level the density of states, per eV and atom and averaged over about 0.1 eV, is highest (0.65) at −1.30 eV. Within 1.5 eV of the Fermi level it is lowest (0.24) at +0.35 eV."]}, "run_times": {"this_property": ["Our DFT code, r²SCAN single point with density of states (6 atoms, 486 k-points, 3,468-point k-mesh for the density of states): 15 s on 16 vCPUs (AMD EPYC)."]}}